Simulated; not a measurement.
{"formula": "RbCuBr2F", "space_group": "P2_1/m", "property": "relaxed structure and formation energy", "method": {"name": "r²SCAN+U+rVV10 (U = 3 eV on Cu)", "program": "dft", "known_error": "On oxides, oxysalts and halides of mono- and divalent Cu in our tests, each left out of the fit of its elements' energies, it missed measured formation enthalpies by 0.02 eV per atom on average. Its competing phases and elements may have used any of our builds. Put on one zero, their energies agreed within 0.13 meV per atom in nine of ten, but about one magnetic run in fifty ended in another state."}, "notes": ["A learned potential took the relaxation's first steps, and DFT finished it. No distortion of lower symmetry was looked for, except any that an order of spins or orbitals brings, so the crystal may be unstable against one.", "The hull is built from a list of measured and predicted phases of these elements, in the same method. Most of those were relaxed by a learned potential and then loosely by DFT, which in a few left the potential's cell as it was.", "The energies of the metals with a U, and of O₂, F₂ and Cl₂, each have a shift that is fitted to measured formation enthalpies.", "A label such as Br1 counts that element's sites, in the structure's order.", "The formation energy is relative to bcc Rb, Cu's fitted energy, solid Br₂ and F₂'s fitted energy.", "Our list of phases has no other structure of this formula, so none was compared.", "Its gap is called direct or indirect in the zone of the magnetic cell, which is twice as large as the crystal's primitive cell and folds its bands.", "In our tests on five chlorides and bromides, the gap in r²SCAN with a U was up to 1.5 eV too narrow. We have tested no fluoride, whose gap may be several eV too narrow.", "r²SCAN+U+rVV10 can choose the wrong magnetic order, or give one to a crystal that really has none."], "caution": "Some of these results are doubtful; see the notes after them.", "values": {"formation_energy_eV_per_atom": -1.478, "energy_above_hull_meV_per_atom": 49, "band_gap_eV": 1.13, "gap_is_direct": true, "least_direct_gap_eV": 1.13, "density_g_per_cm3": 4.46, "volume_Å3_per_atom": 24.43, "magnetic_order": "antiferromagnetic", "kind_of_order_is_decided_in_this_method": true, "net_moment_μB_per_formula_unit": 0.0, "dimensions_of_bonding": 3, "is_polar": false, "nearest_neighbours_Å": {"Cu–F": 1.84, "Cu–Br": 2.36, "Rb–F": 2.68}, "neighbours": {"Rb": "3 F (2 at 2.68 and 1 at 3.06 Å, the nearest two 105° apart) and 6 Br at 3.48 to 3.65 Å [1 more Br at 3.87 Å]", "Cu": "1 F at 1.84 Å and 5 Br (1 at 2.36, 2 at 2.54 and 2 at 3.15 Å) [CuFBr₅ octahedron, uneven bonds, angles 80 to 114°]", "Br1": "2 Cu at 2.54 Å (114° apart) and 3 Rb (1 at 3.48 and 2 at 3.51 Å)", "Br2": "3 Cu (1 at 2.36 and 2 at 3.15 Å) and 3 Rb (1 at 3.55 and 2 at 3.65 Å)", "F": "1 Cu at 1.84 Å and 3 Rb (2 at 2.68 and 1 at 3.06 Å)"}, "shortest_distances_of_other_pairs_Å": {"Rb–Cu": 3.79}, "lowest_mixture_of_other_formulas": [{"formula": "RbCuBr3", "space_group": "C222_1", "share_of_atoms": 0.667, "formation_energy_eV_per_atom": -1.076, "structure_is_by_analogy": true}, {"formula": "RbCuF3", "space_group": "I4/mcm", "share_of_atoms": 0.333, "formation_energy_eV_per_atom": -2.426, "structure_is_from": "the Materials Project"}], "energy_above_that_mixture_meV_per_atom": 49}, "structure": {"cell": {"a": 7.301, "b": 4.262, "c": 8.212, "beta": 107.03}, "sites": [["Rb", "2e", 0.1109, 0.25, 0.3178], ["Cu", "2e", 0.3767, 0.25, 0.79], ["Br", "2e", 0.6012, 0.25, 0.3715], ["Br", "2e", 0.7005, 0.25, 0.956], ["F", "2e", 0.1152, 0.25, 0.6913]], "relaxed_in": "r²SCAN+U+rVV10 (U = 3 eV on Cu)", "before_relaxation": {"source": "a calculated one from the Alexandria database", "space_group": "P2_1/m", "cell": {"a": 7.24, "b": 4.673, "c": 8.685, "beta": 106.54}, "sites": [["Rb", "2e", 0.0594, 0.25, 0.307], ["Cu", "2e", 0.4156, 0.25, 0.7442], ["Br", "2e", 0.5724, 0.25, 0.3607], ["Br", "2e", 0.7284, 0.25, 0.9136], ["F", "2e", 0.1457, 0.25, 0.6575]]}}, "notes_on_the_results": {"notes": ["The crystal's relaxation moved far from the starting structure.", "Through its 5 Br and 1 F, Cu shares edges with 4 Cu. That count leaves out Rb.", "Occupations of the d shells' natural orbitals, out of 1 for each spin, with U = 3 eV on Cu: Cu, majority 1.00 × 4, 0.99 and minority 1.00 × 4, 0.41.", "The electrons with a U may settle in several states, and this is the lowest that a search found in this cell."]}, "run_times": {"relaxation_and_ground_state": ["The learned potential PET-MAD, first guess at the structure, which DFT may not use (10 atoms): 10 s on 4 vCPUs (AMD EPYC).", "r²SCAN+U+rVV10 single point, 11 runs: from 10 s (10 atoms, 50 k-points, light settings) to 26 s (10 atoms, 48 k-points, spin-polarised, light settings) on 4 vCPUs (Intel Xeon), summing to 3.3 min.", "r²SCAN+U+rVV10 single point, 20 runs (spin-polarised): from 6 s (20 atoms, 25 k-points, light settings) to 31 s (40 atoms, 15 k-points, light settings) on 16 vCPUs, summing to 4.5 min.", "r²SCAN+U+rVV10 search for the lowest filling of the orbitals, 2 runs (spin-polarised, light settings): 38 s (20 atoms, 6 k-points) and 3.1 min (10 atoms, 12 k-points) on 4 vCPUs (Intel Xeon).", "r²SCAN+U+rVV10 relaxation, 2 runs (10 atoms, spin-polarised): 18 s (80 k-points, 2 steps) and 26 s (72 k-points, 8 steps) on 16 vCPUs (Intel Xeon).", "r²SCAN+U+rVV10 single point with band energies, 3 runs (20 atoms, 80 k-points, spin-polarised): from 14 s (bands at 22 k-points) to 44 s (bands at 52 k-points) on 16 vCPUs, summing to 97 s.", "Together these used 2.3 vCPU-hours."]}}